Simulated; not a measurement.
{"formula": "SrVGe3", "space_group": "P6_3/mmc", "property": "magnetic ordering temperature, exchange couplings and magnons", "method": {"name": "r²SCAN linear response, with a classical Monte Carlo", "program": "The DFT code and UppASD 6.0.2"}, "notes": ["The spins are turned slightly, with all the electrons free to relax, and the energy is mapped on E = −Σ J e·e over pairs of unit vectors, so a positive J favours parallel spins.", "The model leaves out anisotropy, which can hold a collinear order against a small gain.", "The Curie–Weiss temperature is much rougher than an ordering temperature, and can have the wrong sign where couplings compete.", "A coupling's neighbours are the number of such pairs that an atom of its first site has, on average."], "caution": "Some of these results are doubtful; see the notes after them.", "values": {"neel_temperature_K": null, "mean_field_temperature_K": null, "curie_weiss_temperature_K": -297, "model_keeps_the_order": false, "magnon_bandwidth_meV": null, "mean_spins_with_what_they_induce_μB": {"V": 0.64}, "chief_couplings": [{"pair": "V–V", "distance_Å": 2.91, "neighbours": 2, "spins": "opposed", "J_meV": -25.6}, {"pair": "V–V", "distance_Å": 5.82, "neighbours": 2, "spins": "parallel", "J_meV": 2.1}, {"pair": "V–V", "distance_Å": 6.26, "neighbours": 4, "spins": "opposed", "J_meV": -2.4}, {"pair": "V–V", "distance_Å": 6.26, "neighbours": 2, "spins": "parallel", "J_meV": -0.2}, {"pair": "V–V", "distance_Å": 6.9, "neighbours": 4, "spins": "opposed", "J_meV": 0.47}, {"pair": "V–V", "distance_Å": 6.9, "neighbours": 8, "spins": "parallel", "J_meV": -0.33}, {"pair": "V–V", "distance_Å": 8.54, "neighbours": 8, "spins": "opposed", "J_meV": -0.6}, {"pair": "V–V", "distance_Å": 8.54, "neighbours": 4, "spins": "parallel", "J_meV": -0.1}, {"pair": "V–V", "distance_Å": 11.22, "neighbours": 8, "spins": "parallel", "J_meV": -0.7}, {"pair": "V–V", "distance_Å": 11.22, "neighbours": 4, "spins": "opposed", "J_meV": -0.2}]}, "structure": {"cell": {"a": 6.257, "c": 5.815}, "sites": [["Sr", "2c", "1/3", "2/3", 0.25], ["V", "2a", 0, 0, 0], ["Ge", "6h", 0.8052, 0.6104, 0.25]], "relaxed_in": "r²SCAN", "starting_structure": "a calculated one from the Alexandria database"}, "ground_state": {"method": "r²SCAN", "program": "dft", "energy_above_hull_meV_per_atom": 70, "magnetic_order": "antiferromagnetic"}, "notes_on_the_results": {"notes": ["The state that began with all its spins parallel has lost its moments, and lies 6.0 meV per spin above this order in r²SCAN, which is far less than parallel spins do in the model. So its spins don't follow the model, and none of these values can be relied on.", "In this calculation it is a metal.", "All of one atom's couplings add up to: V +54.3 meV. In such a sum each counts as positive where it favours this order. The model fades them out between 12 and 24 Å, and each sum is of the faded ones, though the chief couplings are given whole. Pairs that the crystal's symmetry relates have different couplings in this order, which no Heisenberg model on a rigid lattice would give. The couplings are therefore averaged, and then add up to: V +51.7 meV. In the model, parallel spins lie 64 meV per spin above this order, with the structure held.", "Cooled in UppASD, the model ends in a spiral or canted state, 11 meV per spin below this order. That gain is 29.1% of the cooled state's energy. In that state the V–V pairs at 11.22 Å that are parallel in this order have a mean cosine of −1.00, and the V–V pairs at 12.51 Å that are parallel in this order have a mean cosine of −0.50. That is for the averaged couplings. With those that were calculated, a small turn lowers this order's energy markedly, so a canted state or another order may lie lower.", "In a classical Monte Carlo (UppASD) the cooled state orders at 173 K, against 282 K in mean field. Since that state isn't the collinear order that was calculated, neither of its temperatures is given as a value. Couplings from small turns may not hold so far from the calculated order, so they suggest only that turning some spins would lower it. Moments this small change their size as they turn, which the model leaves out, so the temperatures may be wrong by a factor of two or more.", "The response is on a k-mesh of 256 points, with a smearing of 0.1 eV.", "A metal's distant couplings converge slowly. In our test on 142 metals of up to 16 atoms, by the force theorem, a k-mesh 1.5 times as fine, with the couplings faded out by 36 Å, changed the mean-field temperature by a median 1%. It changed those stiffnesses and magnon speeds that we would give as values by a median 3%, and one in ten by over 14%, and it reversed the order's stability against small turns in 9 of the metals.", "The remaining notes are on the crystal's structure and ground state.", "Only some starts reach its moments, and DFT often gives such a metal moments that the real one lacks, so this one's may not be real."]}, "run_times": {"this_property": ["r²SCAN single point (20 atoms, 48 k-points, spin-polarised, light settings): 18 s on 4 vCPUs (AMD EPYC).", "r²SCAN single point with exchange couplings (20 atoms, 256 k-points, spin-polarised): 12 min on 16 vCPUs (Intel Xeon).", "UppASD, classical Heisenberg Monte Carlo temperature scan with the model's ground state (4 spins and 1,172 couplings per cell, supercells of some thousands of spins): 7.5 min on 2 vCPUs (AMD EPYC).", "Together these used 3.4 vCPU-hours."]}}